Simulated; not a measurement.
{"formula": "K3HgMn2Cl9", "space_group": "P-3m1", "property": "band gap", "method": {"name": "HSE06, without phonons or spin–orbit coupling, but for the values that name the coupling", "program": "dft", "known_error": "We have no test on such magnets, and in our tests on 44 magnetic insulators of 3d metals HSE06 missed the measured gap by 0.7 eV on average."}, "notes": ["Excitations within a partly filled d shell can absorb light far below this gap.", "That is with the moments along c, and is only an estimate, since a magnet's band edges may be other states in the two methods.", "The remaining notes are on the crystal's structure and ground state.", "r²SCAN+U+rVV10 can choose the wrong magnetic order, or give one to a crystal that really has none."], "values": {"band_gap_eV": 2.82, "gap_type": "indirect", "valence_top_at": "K", "conduction_bottom_at": "Γ", "least_direct_gap_eV": 2.86, "least_direct_gap_at": "Γ", "band_gap_with_spin_orbit_eV": 2.8, "sizes_of_the_largest_moments_within_atomic_spheres_μB": {"Mn": 4.43}}, "structure": {"cell": {"a": 7.169, "c": 8.8}, "sites": [["K", "1a", 0, 0, 0], ["K", "2d", "1/3", "2/3", 0.3363], ["Hg", "1b", 0, 0, 0.5], ["Mn", "2d", "1/3", "2/3", 0.8412], ["Cl", "3e", 0.5, 0, 0], ["Cl", "6i", 0.1711, 0.8289, 0.6744]], "relaxed_in": "r²SCAN+U+rVV10 (U = 1.7 eV on Mn)", "starting_structure": "a calculated one from the Alexandria database"}, "ground_state": {"method": "r²SCAN+U+rVV10", "program": "dft", "energy_above_hull_meV_per_atom": 50, "band_gap_eV": 2.07, "band_gap_with_spin_orbit_eV": 2.06, "magnetic_order": "antiferromagnetic"}, "notes_on_the_results": {"notes": ["The gap with spin–orbit coupling is HSE06's, less the 0.02 eV that the coupling takes from the gap in r²SCAN+U+rVV10 on this structure."]}, "run_times": {"this_property": ["HSE06 single point with band energies (15 atoms, 18 k-points, bands at 2 k-points, spin-polarised): 53 s on 16 vCPUs (Intel Xeon)."]}}